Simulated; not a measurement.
{"material": "amorphous InGaZnO₄", "defect": "Mo in place of In", "method": "These results are calculated by density functional theory, in the hybrid HSE06 unless a key names another functional. The film is modelled by 6 periodic cells, with no surface, which were chosen from 8 for a low energy and a wide gap. First the learned potential PET-MAD-S 1.6 quenched them from the melt at about 60 K/ps, with springs to keep hot anions from pairing. r²SCAN then aged each by keeping whichever of over 100 local disturbances lowered it, and r²SCAN+rVV10 relaxed it to zero stress. Plain r²SCAN then relaxed its atoms once more. Each site is a random In atom of a cell. The film only relaxes about the defect, and isn't melted or annealed with it, so an impurity that was there during growth may be bonded otherwise. Our plane-wave PAW DFT code relaxed each charge at fixed volume and spin, first in r²SCAN (500 eV) from distorted starts and from the neighbouring charges' structures, and then in HSE06 (450 eV) from the best of those, at the k-point (¼, ¼, ¼), with Γ too for the band edges. Spin–orbit coupling and zero-point motion are left out. Charged cells have Kumagai and Oba's correction, and vertical levels that of Gake et al., both in our own code, with the film's dielectric constants from perturbation theory in r²SCAN, at Γ in one to three of its cells.", "known_error": "In our tests, mostly on vacancies, H and main-group guests in oxides and nitrides, a site's thermodynamic level in HSE06 moved by 0.05 eV in VASP at the same structures (root mean square), by 0.2 in a cell four times as large, and by 0.2 with 60% more starts, which moved a mean of six sites by 0.1. Most hardly moved, and a few by 1 eV or more. Those starts moved HSE06's vertical levels by 0.4 eV, and formation energies in both HSE06 and r²SCAN by 0.2, apart from two sites in Si₃N₄. Where we compared them, HSE06's gaps of such cells lay from about 1.5 eV under measured ones (SiO₂ and AlN) to about 1 over (Nb₂O₅), so whether a level near an edge is in a real film's gap isn't settled.", "check_against_measurements": "In HSE06, eleven vertical levels in amorphous oxides were 0.9 eV from measured absorption, photoemission and detrapping energies (root mean square), which misses our bar of 0.6, though an absorption also has the attraction that these leave out. The error in a change was 1.2 eV, against 2.1 for predicting none. HSE06's thermodynamic levels in two silicate glasses failed against redox potentials in melts: under 80% of pairs were in order, and changes were worse than predicting none. A melt compensates each charge and these cells don't, and the errors follow the defect's charge, by about 1 eV for each unit.", "definitions": "A level is the Fermi level at which two relaxed charges are equal in energy, whatever barrier lies between them. A vertical level keeps the atoms of its first charge, and has no attraction between electron and hole. Each method's edges are its own highest filled and lowest empty levels of the same cell with nothing added. They can be tail states, and they and the film's own traps can lie on the miscoordinated atoms that a fast quench leaves. U is the level at which a charge gains an electron less that at which it loses one. It is given only at sites where every carrier is on or beside the defect, and the spin on the Mo changes in both steps with no bond between anions made or broken, so its mean needn't be the difference of the mean levels. A carrier counts as spread if under about half of it lies in a sphere of 15 atoms' volume. So small a cell can't hold a shallow, hydrogen-like state. A state with no unpaired electron is spin-restricted. Each method has its own state of each charge, which is the lowest that it found, except that one with a spread carrier has to be 0.7 eV lower to count, and one with a carrier trapped elsewhere 0.5 eV. Charges that weren't tried can be lower, as the film itself can trap further carriers. A bond is any contact within 0.45 Å of the covalent radii's sum that no third atom bridges at over 80°. Formation energies have the Fermi level at the method's own valence edge, and exchange atoms with bcc Mo and tetragonal In. They leave out what the glass itself gained, where undoing the defect shows a gain. If the Mo held all the change, its formal valence would be the charge plus 3. An atom's spin or share is that in its Voronoi cell.", "charges_tried": ["+3", "+2", "+1", "0", "−1"], "site": "4 of 6", "place_angstrom": [2.72, 9.09, 8.07], "bonds_of_the_In_that_was_there_in_r2scan": "O at 2.08, O at 2.08, O at 2.18, O at 2.20, O at 2.23 Å", "the_host_cells_atoms_by_number_of_bonds_in_r2scan": {"Ga": {"4": 9, "5": 5, "6": 1}, "In": {"5": 5, "6": 10}, "O": {"3": 24, "4": 36}, "Zn": {"4": 11, "5": 4}}, "structure_before_relaxing_made_from_the_r2scan_host": {"lattice_angstrom": [[10.903, -0.011, -0.027], [-0.012, 10.698, -0.102], [-0.027, -0.1, 10.955]], "positions_angstrom": {"Ga1": [5.69, 5.49, 4.15], "Ga2": [9.83, 1.01, 4.79], "Ga3": [9.52, 4.23, 11.1], "Ga4": [4.11, -0.54, 3.29], "Ga5": [3.78, 9.61, 0.17], "Ga6": [2.34, 6.7, 9.95], "Ga7": [9.78, 8.36, 5.24], "Ga8": [8.16, 7.44, -0.08], "Ga9": [10.02, 4.22, 5.88], "Ga10": [1.46, 1.82, 6.13], "Ga11": [1.55, 4.39, 7.52], "Ga12": [-0.01, 6.71, 0.47], "Ga13": [7.14, 2.9, 5.71], "Ga14": [5.01, 8.21, 5.47], "Ga15": [5.27, 1.11, 8.09], "In16": [8.59, 1.51, 8.51], "In17": [6.26, 4.55, 12.26], "In18": [7.21, 10.22, 10.59], "In19": [3.75, 6.66, 1.92], "In20": [1.58, 0.93, 1.96], "In21": [7.14, 10.53, 5.3], "In22": [9.68, 1.56, 0.81], "In23": [7.26, 4.57, 8.95], "In24": [11.16, 9.44, 10.3], "In25": [0.88, 8.36, 2.6], "In26": [9.12, 5.59, 3.28], "In27": [4.13, 5.8, 7.1], "In28": [4.2, 4.17, -1.23], "In29": [3.87, 2.98, 3.33], "O30": [9.85, 7.59, 10.16], "O31": [3.21, 2.49, 10.66], "O32": [10.76, 5.06, 7.33], "O33": [8.02, 0.63, 1.49], "O34": [9.54, 3.87, 1.92], "O35": [7.96, 1.67, 4.49], "O36": [6.08, 3.6, 10.45], "O37": [9.01, 0.54, 6.68], "O38": [3.69, 0.23, 8.37], "O39": [5.23, 7.38, 3.78], "O40": [9.3, 10.7, 9.89], "O41": [10.69, 9.85, 1.39], "O42": [1.63, 2.57, 7.81], "O43": [3.7, 7.79, 6.78], "O44": [4.45, 4.93, 2.85], "O45": [3.91, 9.66, 4.97], "O46": [2.21, 10.51, 0.02], "O47": [7.72, 8.63, 1.25], "O48": [5.56, 3.63, 4.93], "O49": [2.52, 4.99, 6.0], "O50": [9.61, 8.48, 7.1], "O51": [2.04, 9.99, 3.12], "O52": [8.32, 4.37, 5.25], "O53": [5.74, 2.71, 2.07], "O54": [2.07, 6.73, 3.03], "O55": [0.3, 5.04, -0.19], "O56": [-0.04, 4.95, 4.36], "O57": [3.71, 8.11, 9.82], "O58": [3.05, 5.4, 11.16], "O59": [10.59, 1.43, 3.07], "O60": [8.25, 6.23, 7.98], "O61": [0.65, 8.06, 4.85], "O62": [8.11, 5.48, 10.88], "O63": [6.79, 0.59, 8.94], "O64": [1.24, 7.59, 8.7], "O65": [5.65, 6.68, 0.85], "O66": [0.68, 2.01, 0.3], "O67": [3.73, 1.06, 2.41], "O68": [1.96, 3.17, 2.44], "O69": [5.79, 6.15, 5.9], "O70": [6.55, 8.85, 6.33], "O71": [7.79, 3.18, 7.49], "O72": [5.41, 5.67, 8.77], "O73": [10.7, 2.55, 5.58], "O74": [2.7, 5.26, 8.66], "O75": [1.02, 10.36, 8.58], "O76": [4.71, 2.93, 8.02], "O77": [8.9, 2.84, 10.13], "O78": [7.13, 5.43, 2.98], "O79": [0.73, 0.15, 5.84], "O80": [7.06, 8.27, 9.62], "O81": [9.15, 9.87, 4.26], "O82": [2.93, 2.13, 5.09], "O83": [6.08, 10.27, 3.39], "O84": [8.66, 7.05, 4.75], "O85": [10.09, 7.01, 2.05], "O86": [5.94, 1.32, 6.31], "O87": [4.17, 8.82, 1.79], "O88": [1.47, 7.77, 0.44], "O89": [5.23, 10.69, 0.02], "Zn90": [7.69, 8.19, 7.76], "Zn91": [10.29, 6.86, 8.16], "Zn92": [1.55, 6.1, 4.72], "Zn93": [0.2, 3.35, 3.21], "Zn94": [1.78, 3.77, 0.58], "Zn95": [10.51, 10.23, 7.29], "Zn96": [5.43, 7.18, 9.97], "Zn97": [4.33, 2.7, 6.2], "Zn98": [8.96, 9.74, 2.29], "Zn99": [1.98, 9.57, 5.04], "Zn100": [7.74, 6.07, 6.13], "Zn101": [6.83, 1.35, 2.84], "Zn102": [2.18, 1.23, 9.48], "Zn103": [4.72, 1.74, 0.7], "Zn104": [6.16, 8.3, 2.34], "Mo105": [2.72, 9.09, 8.07]}}, "gap_in_hse06_ev": 2.78, "gap_in_r2scan_ev": 1.63, "levels": [{"charges": "+3/+2", "above_valence_edge_in_hse06_ev": 2.29, "below_conduction_edge_in_hse06_ev": 0.5, "above_valence_edge_in_r2scan_ev": 1.57}, {"charges": "+2/+1", "above_valence_edge_in_hse06_ev": 3.09, "below_conduction_edge_in_hse06_ev": -0.3, "above_valence_edge_in_r2scan_ev": 2.16, "notes_on_hse06": ["Here it lies above the conduction edge, so charge +1 is at best metastable."]}, {"charges": "+1/0", "above_valence_edge_in_hse06_ev": 2.91, "below_conduction_edge_in_hse06_ev": -0.12, "above_valence_edge_in_r2scan_ev": 2.14, "notes_on_hse06": ["Here it lies above the conduction edge, so charge 0 is at best metastable."]}, {"charges": "0/−1", "above_valence_edge_in_hse06_ev": 3.64, "below_conduction_edge_in_hse06_ev": -0.86, "notes_on_hse06": ["Here it lies above the conduction edge, so charge −1 is at best metastable."]}, {"charges": "+2/0", "above_valence_edge_in_hse06_ev": 3.0, "below_conduction_edge_in_hse06_ev": -0.21, "above_valence_edge_in_r2scan_ev": 2.15, "notes_on_hse06": ["Here it lies above the conduction edge, so charge 0 is at best metastable."]}], "vertical_levels": [{"from_charge": "+2", "to_charge": "+3", "above_valence_edge_in_hse06_ev": 0.95, "below_conduction_edge_in_hse06_ev": 1.83}, {"from_charge": "+1", "to_charge": "+2", "above_valence_edge_in_hse06_ev": 0.82, "below_conduction_edge_in_hse06_ev": 1.97}, {"from_charge": "0", "to_charge": "+1", "above_valence_edge_in_hse06_ev": 1.71, "below_conduction_edge_in_hse06_ev": 1.07}, {"from_charge": "−1", "to_charge": "0", "above_valence_edge_in_hse06_ev": 2.6, "below_conduction_edge_in_hse06_ev": 0.18}], "u_by_charge_in_hse06_ev": {"+2": 0.8, "+1": -0.18, "0": 0.73}, "states_in_hse06": [{"charge": "+3", "unpaired_electrons": 0, "lowest_of_the_charges_tried_at_fermi_levels": "below 2.29 eV", "formation_energy_in_r2scan_ev": -4.88, "correction_included_in_hse06_ev": 1.16, "bonds_of_the_added_Mo": "O at 1.71, O at 1.79, O at 1.85, O at 1.89, O at 2.17, O at 2.25 Å", "unpaired_electrons_tried_in_either_method": [0], "starts": {"HSE06": 1, "r²SCAN": 7}, "largest_force_ev_per_angstrom": 0.039, "relaxed_positions_of_atoms_that_moved_over_0.15_angstrom": {"Ga5": [3.8, 9.59, 0.0], "Ga6": [2.54, 6.68, 9.99], "Ga8": [8.31, 7.46, -0.13], "Ga9": [9.94, 4.34, 5.92], "Ga12": [0.09, 6.77, 0.35], "Ga15": [5.63, 0.9, 8.23], "In16": [8.87, 1.52, 8.49], "In18": [7.02, 10.14, 10.75], "In20": [1.52, 0.98, 2.33], "In22": [9.72, 1.81, 1.11], "In24": [11.27, 9.62, 10.41], "In28": [4.24, 4.01, -1.28], "In29": [3.87, 2.95, 3.49], "O30": [9.98, 7.66, 10.01], "O31": [3.04, 2.61, 10.79], "O38": [4.48, -0.61, 8.26], "O40": [10.44, 10.84, 8.96], "O41": [10.7, 9.67, 1.43], "O42": [1.47, 2.56, 7.9], "O45": [3.9, 9.49, 4.89], "O46": [2.4, 10.26, -1.05], "O48": [5.48, 3.57, 5.09], "O49": [2.37, 5.04, 6.08], "O52": [8.21, 4.41, 5.4], "O55": [0.46, 5.05, -0.17], "O56": [-0.18, 5.09, 4.4], "O57": [3.94, 8.01, 9.8], "O58": [3.24, 5.46, 11.23], "O60": [8.1, 6.31, 7.9], "O62": [8.27, 5.51, 10.7], "O63": [7.19, 0.43, 9.06], "O64": [1.72, 7.77, 8.63], "O66": [0.7, 1.27, 0.43], "O69": [5.64, 6.21, 5.83], "O71": [7.75, 3.08, 7.61], "O72": [5.35, 5.53, 8.69], "O73": [10.69, 2.71, 5.55], "O75": [1.94, 10.0, 7.24], "O76": [4.54, 2.39, 8.25], "O77": [9.22, 2.71, 10.21], "O78": [7.14, 5.15, 3.02], "O79": [0.54, 0.29, 5.63], "O84": [8.55, 7.09, 4.59], "O85": [10.05, 6.95, 1.86], "O86": [6.04, 1.22, 6.41], "O88": [1.58, 7.83, 0.35], "O89": [5.11, 10.85, -0.12], "Zn91": [10.04, 6.85, 8.11], "Zn93": [0.21, 3.45, 3.42], "Zn94": [2.02, 4.12, 0.86], "Zn96": [5.59, 6.99, 9.99], "Zn97": [4.37, 2.37, 6.34], "Zn100": [7.63, 6.2, 6.04], "Zn102": [1.74, 1.54, 9.7], "Zn103": [4.51, 1.77, 0.79], "Mo105": [3.04, 9.01, 8.09]}}, {"charge": "+2", "unpaired_electrons": 1, "carriers": "on or beside the defect", "lowest_of_the_charges_tried_at_fermi_levels": "above 2.29 eV", "formation_energy_in_r2scan_ev": -3.31, "correction_included_in_hse06_ev": 0.53, "bonds_of_the_added_Mo": "O at 1.74, O at 1.80, O at 1.93, O at 2.11, O at 2.25, O at 2.25 Å", "atoms_with_most_spin": [{"atom": "Mo105", "spin": 0.77}], "unpaired_electrons_tried_in_either_method": [1], "starts": {"HSE06": 1, "r²SCAN": 8}, "largest_force_ev_per_angstrom": 0.022, "relaxed_positions_of_atoms_that_moved_over_0.15_angstrom": {"Ga9": [9.94, 4.35, 5.93], "Ga15": [5.63, 0.9, 8.19], "In16": [8.88, 1.53, 8.48], "In18": [7.01, 10.14, 10.74], "In20": [1.5, 1.01, 2.28], "In22": [9.7, 1.81, 1.11], "In24": [11.28, 9.34, 10.24], "In28": [4.23, 4.02, -1.29], "O31": [3.08, 2.56, 10.72], "O38": [4.49, -0.57, 8.24], "O40": [10.52, 10.9, 9.02], "O42": [1.48, 2.54, 7.87], "O46": [2.36, 10.31, -1.0], "O56": [-0.16, 5.11, 4.41], "O57": [3.79, 7.97, 9.8], "O63": [7.19, 0.45, 9.06], "O64": [1.36, 7.69, 8.8], "O66": [0.74, 1.8, 0.49], "O68": [1.93, 3.22, 2.6], "O72": [5.36, 5.53, 8.68], "O73": [10.69, 2.72, 5.54], "O75": [1.72, 9.71, 7.23], "O76": [4.62, 2.45, 8.21], "O77": [9.12, 2.73, 10.21], "O78": [7.13, 5.25, 2.99], "O79": [0.56, 0.32, 5.62], "O86": [6.07, 1.23, 6.38], "O89": [5.1, 10.8, -0.11], "Zn93": [0.2, 3.46, 3.41], "Zn94": [1.93, 3.94, 0.79], "Zn96": [5.48, 7.0, 9.96], "Zn97": [4.4, 2.41, 6.32], "Zn102": [1.63, 1.5, 9.7], "Zn103": [4.55, 1.77, 0.76], "Mo105": [3.03, 9.05, 8.16]}}, {"charge": "+1", "unpaired_electrons": 2, "carriers": "on or beside the defect", "formation_energy_in_r2scan_ev": -1.15, "correction_included_in_hse06_ev": 0.17, "bonds_of_the_added_Mo": "O at 1.83, O at 1.94, O at 2.09, O at 2.09, O at 2.12, Zn at 3.21 Å", "atoms_with_most_spin": [{"atom": "Mo105", "spin": 1.56}], "other_minima": [{"uncorrected_energy_over_this_in_hse06_ev": 0.5, "unpaired_electrons": 0}], "unpaired_electrons_tried_in_either_method": [0, 2], "starts": {"HSE06": 2, "r²SCAN": 16}, "largest_force_ev_per_angstrom": 0.032, "relaxed_positions_of_atoms_that_moved_over_0.15_angstrom": {"O38": [3.84, -0.1, 8.1], "O43": [3.82, 7.87, 7.0], "O64": [1.38, 7.62, 8.59], "O76": [4.61, 2.75, 8.09], "Zn102": [1.84, 1.38, 9.69]}}, {"charge": "0", "unpaired_electrons": 3, "carriers": "on or beside the defect", "formation_energy_in_r2scan_ev": 0.99, "bonds_of_the_added_Mo": "O at 1.91, O at 1.97, O at 2.07, O at 2.19, O at 2.45, Zn at 2.90 Å", "atoms_with_most_spin": [{"atom": "Mo105", "spin": 2.26}, {"atom": "Zn99", "spin": 0.14, "from_the_added_atom_angstrom": 2.9, "bonds": "O at 1.96, O at 1.97, O at 2.00, O at 2.06, Mo at 2.90 Å"}, {"atom": "O38", "spin": 0.1, "from_the_added_atom_angstrom": 1.9, "bonds": "Ga at 1.85, Mo at 1.91 Å"}], "other_minima": [{"uncorrected_energy_over_this_in_hse06_ev": 0.15, "unpaired_electrons": 1}, {"uncorrected_energy_over_this_in_hse06_ev": 0.35, "unpaired_electrons": 1}], "unpaired_electrons_tried_in_either_method": [1, 3], "starts": {"HSE06": 4, "r²SCAN": 12}, "largest_force_ev_per_angstrom": 0.025, "relaxed_positions_of_atoms_that_moved_over_0.15_angstrom": {"O38": [3.73, -0.01, 8.23], "O43": [3.8, 7.82, 6.89], "O64": [1.37, 7.64, 8.58], "O76": [4.62, 2.78, 8.08], "Zn102": [1.93, 1.29, 9.65], "Mo105": [2.68, 9.09, 7.9]}}, {"charge": "−1", "unpaired_electrons": 4, "carriers": "on or beside the defect", "correction_included_in_hse06_ev": 0.11, "bonds_of_the_added_Mo": "O at 2.10, O at 2.11, O at 2.16, O at 2.16, O at 2.46, Zn at 2.85 Å", "atoms_with_most_spin": [{"atom": "Mo105", "spin": 3.02}, {"atom": "Zn99", "spin": 0.2, "from_the_added_atom_angstrom": 2.8, "bonds": "O at 1.97, O at 1.98, O at 2.04, O at 2.07, Mo at 2.85 Å"}, {"atom": "O43", "spin": 0.12, "from_the_added_atom_angstrom": 2.1, "bonds": "Ga at 1.86, In at 2.02, Mo at 2.10 Å"}, {"atom": "O38", "spin": 0.11, "from_the_added_atom_angstrom": 2.1, "bonds": "Ga at 1.82, Zn at 2.07, Mo at 2.11 Å"}], "other_minima": [{"uncorrected_energy_over_this_in_hse06_ev": 0.01, "unpaired_electrons": 2, "carriers": "some away from the defect"}, {"uncorrected_energy_over_this_in_hse06_ev": 0.06, "unpaired_electrons": 4, "carriers": "some away from the defect"}, {"uncorrected_energy_over_this_in_hse06_ev": 0.2, "unpaired_electrons": 2, "carriers": "some away from the defect"}], "unpaired_electrons_tried_in_either_method": [0, 2, 4], "starts": {"HSE06": 5, "r²SCAN": 15}, "largest_force_ev_per_angstrom": 0.02, "relaxed_positions_of_atoms_that_moved_over_0.15_angstrom": {"O43": [3.89, 7.82, 6.91], "Mo105": [2.57, 9.09, 7.93]}}]}